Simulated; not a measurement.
{"series": "Binding of L, with a charge of −1, to give Sn(IV) with 1 × L, at a net charge of +3", "what_changes": "the ligand L", "about": "These values are gathered from the members' own records, and the series may have further members that aren't given here. A pair of members is compared in the methods that have both. The methods disagree on it if two put it in opposite orders, each by more than any stated margin, and it's otherwise too close to tell if one is within that margin. Signs are counted likewise. A percentage is null where the mean size is within the margin. Agreement between methods doesn't show that they're right.", "quantities": [{"quantity": "log₁₀ K of binding, with 12 outer waters", "methods_and_checks": ["Single points in def2-TZVPD and SMD water, with any CCSD(T) in a local approximation (DLPNO) and near its basis limit, on B3LYP-D4's structures and vibrations of the lowest forms that a learned potential proposed, at 25 °C. Any CCSD(T) has ωB97M-V's outer waters. All methods share their arrangements, which scatter by about 6 kJ/mol a solute, so small differences between members may be chance. Against 553 binding constants that were measured, or follow from measured constants, ωB97M-V's values with 12 outer waters were 2.5 powers of ten off on average (50% of their mean size), with a mean error of +1.8. The other methods' average misses were: PBE0-D3(BJ) 3.3, r²SCAN-D4 2.9, CCSD(T) 2.5 (on 131). Between like-charged cases that differ only in the ion or the ligand, the 2741 changes were off by 67% of their measured mean size, and 92% of the 1754 of a power of ten or more had the right sign. Within one oxidation state, the 2708 changes were off by 67% of their measured mean size, and 92% of the 1736 of a power of ten or more had the right sign. The check of ωB97M-V, whose marks were 2 powers of ten, 50% and 85%, was missed."], "members": [{"member": "chloride, as Cl⁻", "note": "[Sn(H₂O)₆]⁴⁺ + Cl⁻ ⇌ [SnCl(H₂O)₅]³⁺ + H₂O.", "ωB97M-V": 4.9, "PBE0-D3(BJ)": 4.7, "r²SCAN-D4": 4.5, "CCSD(T)": 7.0}, {"member": "fluoride, as F⁻", "note": "[Sn(H₂O)₆]⁴⁺ + F⁻ ⇌ [SnF(H₂O)₅]³⁺ + H₂O.", "ωB97M-V": 10.9, "PBE0-D3(BJ)": 10.4, "r²SCAN-D4": 10.1, "CCSD(T)": 13.4}], "agreement": {"margin": 0.5, "all methods": {"on_each_member's_sign": {"agree": 2, "disagree": 0}, "on_each_pair's_order": {"agree": 1, "disagree": 0}}, "PBE0-D3(BJ) against ωB97M-V": {"on_each_member's_sign": {"agree": 2, "disagree": 0}, "on_each_pair's_order": {"agree": 1, "disagree": 0}, "mean_difference": -0.35, "mean_absolute_difference_as_percent_of_the_mean_size": 4.4, "mean_absolute_difference_in_changes_between_members_as_percent_of_their_mean_size": 5.0}, "r²SCAN-D4 against ωB97M-V": {"on_each_member's_sign": {"agree": 2, "disagree": 0}, "on_each_pair's_order": {"agree": 1, "disagree": 0}, "mean_difference": -0.6, "mean_absolute_difference_as_percent_of_the_mean_size": 7.6, "mean_absolute_difference_in_changes_between_members_as_percent_of_their_mean_size": 6.7}, "CCSD(T) against ωB97M-V": {"on_each_member's_sign": {"agree": 2, "disagree": 0}, "on_each_pair's_order": {"agree": 1, "disagree": 0}, "mean_difference": 2.3, "mean_absolute_difference_as_percent_of_the_mean_size": 29.1, "mean_absolute_difference_in_changes_between_members_as_percent_of_their_mean_size": 6.7}}}, {"quantity": "log₁₀ K of binding, with no outer waters", "methods_and_checks": ["Single points in def2-TZVPD and SMD water, with any CCSD(T) in a local approximation (DLPNO) and near its basis limit, on B3LYP-D4's structures and vibrations of the lowest forms that a learned potential proposed, at 25 °C. Each species' form was chosen by ωB97M-V, allowing for outer waters, and so needn't be its lowest without them, or in another method. Against 553 binding constants that were measured, or follow from measured constants, ωB97M-V's values with no outer waters were 9.3 powers of ten off on average (185% of their mean size), with a mean error of +9.3. The other methods' average misses were: PBE0-D3(BJ) 10.0, r²SCAN-D4 10.1, LC-ωPBE-D3(BJ) 10.4, CCSD(T) 9.1 (on 188). Between like-charged cases that differ only in the ion or the ligand, the 2741 changes were off by 121% of their measured mean size, and 93% of the 1754 of a power of ten or more had the right sign. Within one oxidation state, the 2708 changes were off by 120% of their measured mean size, and 93% of the 1736 of a power of ten or more had the right sign. The check of ωB97M-V, whose marks were 2 powers of ten, 50% and 85%, was missed."], "members": [{"member": "chloride, as Cl⁻", "note": "[Sn(H₂O)₆]⁴⁺ + Cl⁻ ⇌ [SnCl(H₂O)₅]³⁺ + H₂O.", "ωB97M-V": 21.7, "PBE0-D3(BJ)": 22.8, "r²SCAN-D4": 22.5, "LC-ωPBE-D3(BJ)": 22.0, "CCSD(T)": 23.7}, {"member": "fluoride, as F⁻", "note": "[Sn(H₂O)₆]⁴⁺ + F⁻ ⇌ [SnF(H₂O)₅]³⁺ + H₂O.", "ωB97M-V": 32.4, "PBE0-D3(BJ)": 32.6, "r²SCAN-D4": 33.9, "LC-ωPBE-D3(BJ)": 31.4, "CCSD(T)": 34.9}], "agreement": {"margin": 0.5, "all methods": {"on_each_member's_sign": {"agree": 2, "disagree": 0}, "on_each_pair's_order": {"agree": 1, "disagree": 0}}, "PBE0-D3(BJ) against ωB97M-V": {"on_each_member's_sign": {"agree": 2, "disagree": 0}, "on_each_pair's_order": {"agree": 1, "disagree": 0}, "mean_difference": 0.65, "mean_absolute_difference_as_percent_of_the_mean_size": 2.4, "mean_absolute_difference_in_changes_between_members_as_percent_of_their_mean_size": 8.4}, "r²SCAN-D4 against ωB97M-V": {"on_each_member's_sign": {"agree": 2, "disagree": 0}, "on_each_pair's_order": {"agree": 1, "disagree": 0}, "mean_difference": 1.15, "mean_absolute_difference_as_percent_of_the_mean_size": 4.3, "mean_absolute_difference_in_changes_between_members_as_percent_of_their_mean_size": 6.5}, "LC-ωPBE-D3(BJ) against ωB97M-V": {"on_each_member's_sign": {"agree": 2, "disagree": 0}, "on_each_pair's_order": {"agree": 1, "disagree": 0}, "mean_difference": -0.35, "mean_absolute_difference_as_percent_of_the_mean_size": 2.4, "mean_absolute_difference_in_changes_between_members_as_percent_of_their_mean_size": 12.1}, "CCSD(T) against ωB97M-V": {"on_each_member's_sign": {"agree": 2, "disagree": 0}, "on_each_pair's_order": {"agree": 1, "disagree": 0}, "mean_difference": 2.25, "mean_absolute_difference_as_percent_of_the_mean_size": 8.3, "mean_absolute_difference_in_changes_between_members_as_percent_of_their_mean_size": 4.7}}}, {"quantity": "the product's shortest bond from the centre to that ligand, in Å", "methods_and_checks": ["B3LYP-D4 in C-PCM water, with no outer waters. Each species' form was chosen by ωB97M-V, allowing for outer waters, and so needn't be its lowest without them, or in another method."], "members": [{"member": "chloride, as Cl⁻", "note": "In [SnCl(H₂O)₅]³⁺.", "B3LYP-D4": 2.323}, {"member": "fluoride, as F⁻", "note": "In [SnF(H₂O)₅]³⁺.", "B3LYP-D4": 1.933}]}]}